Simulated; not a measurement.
{"formula": "K6AmO6", "space_group": "R-3", "property": "magnetic ground state among collinear orders", "method": {"name": "r²SCAN", "program": "dft", "known_error": "On compounds of Ce, Yb and the actinides in our tests, it told rightly whether a magnet has a net moment or is an antiferromagnet in 29 of 41, and gave moments to 30 of 43 that have no magnetic order."}, "notes": ["The moments are spins alone, and a site's is that within a sphere whose radius is about 0.4 of its atom's shortest bond.", "The values with spin–orbit coupling rest on a further run, with no atom moved and the spins started along c. All the others leave it out.", "Nearly all the compounds of Am from which the hull is built are copies of like elements' compounds, so a missing competing phase is likelier than usual.", "A partly filled 5f shell has several states in r²SCAN, and a calculation can end in one that is up to 0.1 eV per atom above the lowest, with another gap and another ranking of the magnetic orders. In our tests against measurement, r²SCAN bound trivalent americium too weakly, by about 0.8 eV for each Am atom, and tetravalent by 0.4. So it can make americium divalent where it really isn't.", "The moments on americium are the spins alone, without the orbital moment, which opposes the spin and is usually as large or larger. The real moments on americium, and their order, may be quite different, or they may vanish.", "r²SCAN puts the filled 5f levels of americium too high and the empty ones too low, so the real gap may be much wider than r²SCAN's, as it was by 1.5 to 2 eV in our tests of three dioxides."], "caution": "Some of these results are doubtful; see the notes after them.", "values": {"magnetic_order": "ferromagnetic", "kind_of_order_is_decided_in_this_method": false, "net_moment_μB_per_formula_unit": 3.0, "magnetisation_T": 0.14, "site_moments_μB": {"Am": 3.37, "O": [-0.12, -0.15]}, "with_spin_orbit": {"sizes_of_spin_moments_μB": {"Am": 3.07, "O": 0.1}, "net_spin_moment_μB_per_formula_unit": 2.86}, "without_it_on_the_same_k_points": {"sizes_of_spin_moments_μB": {"Am": 3.37, "O": 0.13}, "net_spin_moment_μB_per_formula_unit": 3.0}, "list_of_orders_from_another_structure_or_filling": [{"order": "spins opposed in 1/3 of the Am–Am pairs at 6.47 Å", "energy_meV_per_magnetic_atom": -0.1}, {"order": "parallel spins", "energy_meV_per_magnetic_atom": 0}, {"order": "spins opposed in all of the Am–Am pairs at 6.47 Å", "energy_meV_per_magnetic_atom": 1.0}]}, "structure": {"cell": {"a": 10.17, "c": 8.129}, "sites": [["K", "18f", 0.0478, 0.2602, 0.6622], ["Am", "3a", 0, 0, 0], ["O", "18f", 0.0368, 0.1845, 0.1499]], "relaxed_in": "r²SCAN", "starting_structure": "a guess, made by putting other elements into another crystal's structure, with its cell estimated from like compounds, by learned potentials and a fit to DFT's volumes"}, "ground_state": {"method": "r²SCAN", "program": "dft", "energy_above_hull_meV_per_atom": 0}, "notes_on_the_results": {"notes": ["By their coarse meshes of k-points, the list's energies can be several meV off.", "The runs in the list of orders had another structure, spin state or filling of the orbitals than the ground state, so their energies don't measure the coupling of its spins.", "The crystal's relaxation moved far from the starting structure.", "The magnetic order is undecided, since the lowest states are too close to rank with confidence. One of them has opposed spins and no net moment, and the values are for another.", "No state is clearly lower than this one, of those found from 11 collinear starts. The list's distances and energies, per Am, are from rougher runs with fewer k-points, on one structure close to the final one. With the two compared states relaxed and with the full k-points, the best other state lies 0.1 meV per Am lower. That is so slight that parallel spins are shown by convention. In the rougher runs, an opposed order at +1.0 meV per Am has a gap in r²SCAN that is 0.11 eV wider than parallel spins'.", "Parallel spins gain 127 meV per Am on leaving the crystal's symmetry, under which the electrons share a degenerate level's orbitals equally. That comes from filling some of those orbitals rather than others, together with the distortion, and mostly from the filling if the atoms hardly move.", "Spin–orbit coupling, which the search of orders leaves out, splits an f shell's levels by itself, so the real crystal may gain nothing by distorting.", "A distortion to a lower symmetry shifts atoms by up to 0.02 Å, which is averaged out in the structure that is given. Before that averaging, Am has 6 O (2 at 2.09 and 4 at 2.12 Å)."]}}